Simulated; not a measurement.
{"material": "amorphous Sb₃₆Te₃₈Se₂₆", "nominal_atomic_percent": {"Sb": 36.0, "Se": 26.0, "Te": 38.0}, "how_its_cells_were_made": "A learned potential (a NEP) cooled 6 melts of about 100 atoms (starting temperature 1200 K) at 0.7 to 2.1 K/ps, under 0.3 GPa, and another, PET-MAD, annealed them. VASP, in r²SCAN+rVV10 without spin, then relaxed each glass's atoms and volume at 0 K. The melts were cooled under a load, which was chosen to bring six trial glasses near their measured densities. So fast a quench leaves more disorder than a real glass has, and the composition may really crystallise or unmix.", "cell": "Number 6 of 6. One cell's values scatter about the glass's.", "atoms_in_the_cell": {"Sb": 36, "Se": 26, "Te": 38}, "structure": {"method": "A learned potential's quench, last relaxed in r²SCAN+rVV10 by our DFT code.", "cubic_cell_side_angstrom": 14.985, "positions_angstrom": {"Sb": [[2.85, 12.57, 13.44], [4.29, 0.55, 5.08], [5.29, 8.55, 0.78], [4.19, 2.35, 12.54], [13.42, 10.3, 2.28], [14.08, 10.36, 5.95], [4.94, 6.68, 6.8], [13.13, 9.99, 13.39], [14.61, 11.25, 9.76], [12.2, 13.35, 4.41], [12.4, 4.26, 14.43], [6.53, 14.76, 8.83], [4.72, 6.35, 11.7], [9.67, 0.92, 13.31], [1.62, 7.78, 4.26], [11.2, 12.95, 11.22], [0.6, 2.28, 0.52], [10.59, 6.83, 11.5], [6.53, 2.8, 2.98], [11.71, 13.09, 0.38], [10.59, 1.67, 2.3], [8.4, 4.44, 6.13], [7.51, 9.22, 11.86], [6.52, 11.96, 1.71], [1.09, 2.1, 6.9], [11.61, 1.45, 6.72], [13.42, 4.39, 6.83], [2.31, 13.28, 7.84], [11.64, 7.22, 5.4], [8.26, 4.6, 14.79], [0.02, 7.21, 0.61], [7.45, 3.48, 10.58], [5.99, 11.92, 6.21], [13.3, 2.66, 10.18], [4.66, 0.37, 0.35], [0.86, 7.46, 10.69]], "Se": [[3.38, 1.03, 7.67], [6.9, 14.34, 6.25], [10.4, 14.26, 6.3], [11.64, 10.63, 4.43], [2.32, 7.17, 1.85], [8.57, 2.33, 4.5], [13.39, 12.63, 12.88], [13.93, 6.93, 6.69], [14.24, 4.4, 1.4], [11.33, 10.36, 0.55], [8.02, 2.04, 0.79], [11.75, 4.35, 8.83], [0.67, 9.88, 11.74], [2.29, 14.29, 0.31], [7.63, 9.56, 0.99], [10.95, 0.54, 11.08], [0.18, 9.95, 0.17], [2.49, 5.93, 7.26], [13.33, 7.65, 2.68], [7.26, 11.15, 4.1], [11.53, 4.69, 4.94], [4.44, 3.82, 10.41], [13.31, 0.6, 8.53], [14.13, 12.88, 6.31], [5.58, 14.56, 2.63], [0.87, 10.32, 3.91]], "Te": [[4.88, 9.15, 12.98], [2.28, 14.31, 11.11], [10.83, 9.72, 10.9], [8.3, 9.07, 6.7], [7.24, 7.03, 10.12], [12.22, 1.1, 14.9], [4.68, 4.33, 14.53], [9.77, 13.88, 2.49], [6.67, 5.6, 2.32], [2.01, 6.46, 13.07], [2.01, 4.25, 5.33], [1.0, 3.21, 12.88], [3.41, 12.81, 5.16], [8.5, 2.07, 8.4], [5.59, 13.1, 13.57], [4.5, 12.48, 9.38], [9.37, 12.82, 13.4], [10.56, 5.17, 1.35], [13.1, 1.18, 4.19], [3.89, 10.83, 1.65], [3.49, 8.0, 9.7], [8.33, 6.71, 4.22], [5.55, 4.02, 5.88], [0.72, 3.86, 9.22], [9.94, 7.14, 7.81], [3.13, 2.83, 1.79], [8.25, 12.54, 9.72], [4.37, 8.46, 4.68], [9.1, 7.76, 13.77], [12.75, 9.23, 8.95], [9.41, 11.51, 7.4], [9.89, 3.77, 12.4], [0.04, 0.6, 12.24], [6.81, 1.06, 11.94], [13.06, 6.71, 12.88], [1.5, 10.33, 7.83], [14.14, 13.22, 2.13], [1.76, 1.03, 3.78]]}}, "density": {"method": "The volume that VASP's r²SCAN+rVV10 gave after the learned potential's quench.", "known_error": "It was about 4% under the measured density in 32 chalcogenide glasses and films.", "g_per_cm3": 5.57}, "thermal_conductivity": {"method": "Calculated by the harmonic theory of Allen and Feldman, in r²SCAN+rVV10 without spin, by our plane-wave PAW DFT code. That relaxed the cell's atoms again at its volume, to 0.003 eV/Å, and found its force constants by perturbation theory, at 300 eV and Γ. They were interpolated to 4×4×4 wavevectors. The long-ranged forces of the Born charges are left out in this cell, where the filled and empty levels at that k-point, which may be a defect's, lie within 0.5 eV, and the levels there are smeared by 0.05 eV. A mode's diffusivity sums its couplings to the others by the heat flux, and we gave that sum's delta function a Gaussian's standard deviation of 0.3 meV, which is four spacings of the lower half of the modes. The modes have Bose–Einstein statistics, and the structure is frozen at every temperature. Anharmonicity, the long free paths of sound waves, any electrons' heat and a film's interfaces are left out.", "known_error": "It usually reads low, and it failed its check on changes. For about 35 chalcogenide glasses and films at room temperature, it gave a median of about 0.75 of the measured value, and 0.6 to 1.15 for eight in ten. Most bulk selenides read about 0.7, as did Ge₂Sb₂Te₅, the best-measured film, while one laboratory's films and two Te-rich glasses mostly read high. It followed the changes among bulk Ge–Ga–Se glasses, but among like tellurides it did worse than assuming none. Other temperatures are unchecked, and many such glasses soften or crystallise below 600 K.", "at_300_k_w_per_m_k": 0.164, "along_x_y_and_z_at_300_k_w_per_m_k": [0.146, 0.182, 0.164], "by_temperature_w_per_m_k": {"100 K": 0.152, "150 K": 0.159, "200 K": 0.162, "250 K": 0.163, "300 K": 0.164, "400 K": 0.165, "500 K": 0.165, "600 K": 0.165}}, "notes_on_the_results": {"remarks": ["1 of the 6 melts showed Bragg peaks at first, and ended amorphous only when cooled again, faster."]}, "run_times": ["r²SCAN+rVV10 relaxation, perturbation theory and Allen–Feldman sums in our DFT code (100 atoms): 2,933 s on 16 vCPUs (AMD EPYC)."]}